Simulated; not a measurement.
{"formula": "LaMg2", "space_group": "Fd-3m", "property": "surface energy and work function", "of": {"face": "(1 0 0)", "termination": "half a plane of Mg, with La at 1.10 Å beneath it as cut"}, "method": {"name": "r²SCAN on a slab", "program": "dft", "known_error": "In our r²SCAN tests, work functions were 0.2 eV too low on average and up to 0.7 (37 faces of 16 crystals), and five elements' mean surface energies within 21% of measurement; compounds' are untested."}, "notes": ["The surface stress is rough: in our test on one face of a metal, it went from 0.8 to 1.9 N/m with the mesh and the thickness.", "The cut leaves half of one plane on each side, and a face that ends in a whole plane can have very different values.", "The cut breaks 25.9 La–Mg (3.65 Å), 10.3 Mg–Mg (3.11 Å) and 5.2 La–La (3.81 Å) bonds per nm², for the two new faces together.", "The slab is bare and stoichiometric. A learned potential (PET-OMat) chose its cut and starting positions, from which r²SCAN relaxed it. A reconstruction may have been missed, and no other thickness was tried."], "values": {"surface_energy_J_per_m2": 0.91, "work_function_eV": 3.18, "tensile_surface_stress_averaged_over_directions_N_per_m": 0.5, "outer_atoms_move_out_from_slab_middle_A": {"Mg": -0.2}}, "structure": {"origin_choice": 2, "cell": {"a": 8.793}, "sites": [["La", "8a", 0.125, 0.125, 0.125], ["Mg", "16d", 0.5, 0.5, 0.5]], "relaxed_in": "r²SCAN", "starting_structure": "a measured one from the Crystallography Open Database", "slab": {"atoms": 48, "thickness_A": 17.6, "surface_cell": {"a": 6.22, "b": 12.43, "gamma": 90.0}}}, "ground_state": {"method": "r²SCAN", "program": "dft", "energy_above_hull_meV_per_atom": 0, "magnetic_order": "none"}, "notes_on_the_results": {"notes": ["Another cut of this face gives 0.94 J/m², as the mean of its two sides."]}, "run_times": {"this_property": ["The learned potential PET-OMat, first guess at the structure, which DFT may not use (6 atoms): 8 s on 4 vCPUs (Intel Xeon).", "The learned potential PET-OMat, screening and relaxations of candidate slabs, 4 runs (at most 112 atoms): from 31 s (1 face) to 94 s (7 faces) on 16 vCPUs (AMD EPYC), summing to 3.6 min.", "r²SCAN relaxation in a fixed cell, 7 runs (cell with vacuum): from 21 s (18 atoms, 36 k-points, 4 steps) to 97 s (36 atoms, 24 k-points, 4 steps) on 16 vCPUs (AMD EPYC), summing to 7.2 min.", "r²SCAN single point, 9 runs: from 19 s (18 atoms, 81 k-points, cell with vacuum) to 1.9 min (36 atoms, 54 k-points, cell with vacuum) on 16 vCPUs (AMD EPYC), summing to 9.1 min.", "r²SCAN single point, 3 runs (6 atoms): from 36 s (1,053 k-points) to 48 s (1,323 k-points) on 4 vCPUs (AMD EPYC), summing to 2.0 min.", "Together these used 5.5 vCPU-hours.", "These runs were for 7 cuts of its faces together."]}}